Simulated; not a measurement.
{"formula": "FrUCl6", "space_group": "R-3m", "property": "altermagnetism and spin splitting", "method": {"name": "r²SCAN+U (U = 1 eV on uranium)", "program": "dft", "known_error": "Its classing of a given order agreed with a second analysis for all 137 antiferromagnets in our tests, so it is as sure as the calculated order and structure."}, "notes": ["These values belong to the calculated collinear order, which may well not be the real one, and another order would have others.", "The values leave out spin–orbit coupling.", "The remaining notes are on the crystal's structure and ground state.", "Nearly all the compounds of Fr from which the hull is built are copies of like elements' compounds, so a missing competing phase is likelier than usual.", "The moments on uranium are the spins alone, without the orbital moment, which opposes the spin and is usually as large or larger. The real moments on uranium, and their order, may be quite different, or they may vanish.", "In our tests on UO₂, CeO₂ and CeF₃, the gap in r²SCAN+U was about 1 to 3 eV too narrow (against the measured gaps in Chen and Kaltsoyannis, J. Phys. Chem. C 126, 11426, 2022; Lukens et al., Chemical Science, 2023; and Itoh et al., Journal of Luminescence, 2009).", "With spin–orbit coupling a gap in r²SCAN+U is usually too narrow, so it needn't be nearer the real one than the gap without.", "r²SCAN+U can choose the wrong magnetic order, or give one to a crystal that really has none."], "caution": "The crystal's structure or ground state is in some doubt; see the notes after the results.", "structure": {"cell": {"a": 10.117, "c": 9.413}, "sites": [["Fr", "3a", 0, 0, 0], ["U", "3b", 0, 0, 0.5], ["Cl", "18h", 0.1169, 0.8831, 0.6584]], "relaxed_in": "r²SCAN+U (U = 1 eV on uranium)", "starting_structure": "a guess, made by putting other elements into another crystal's structure, with its cell estimated from like compounds, by learned potentials and a fit to DFT's volumes"}, "values": {"is_altermagnet": false, "largest_spin_moment_within_a_sphere_μB": 1.11}, "ground_state": {"method": "r²SCAN+U", "program": "dft", "energy_above_hull_meV_per_atom": 0, "magnetic_order": "antiferromagnetic", "kind_of_order_is_decided_in_this_method": false}, "notes_on_the_results": {"notes": ["In the calculated order, spins are opposed in 2/3 of the U–U pairs at 6.63 Å and in 2/3 at 8.57 Å. The real crystal's pattern can be another.", "It isn't an altermagnet, since a translation takes one spin's atoms to the other's, which makes the two spins' bands the same at every k-point. None of the orders that were searched is one.", "The remaining notes are on the crystal's structure and ground state.", "The magnetic order is undecided, since the lowest states are too close to rank with confidence.", "The gap depends on the order: in r²SCAN+U and on the same k-points, another state, with a net moment of 1.0 μB per formula unit, has a gap that is 0.05 eV narrower."]}}